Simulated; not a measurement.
{"series": "Ions by the loss of Cl from TiCl₄₋ₙ(OMe)ₙ, in the gas", "what_changes": "the number of Cl ligands that OMe replaces, n", "about": "These values are gathered from the members' own records, and the series may have further members that aren't given here. A pair of members is compared in the methods that have both. The methods disagree on it if two put it in opposite orders, each by more than any stated margin, and it's otherwise too close to tell if one is within that margin. Signs are counted likewise. A percentage is null where the mean size is within the margin. Agreement between methods doesn't show that they're right.", "quantities": [{"quantity": "the threshold at 0 K of dissociative attachment, with the electron on what is lost, in eV", "methods_and_checks": ["A threshold is the least energy that an electron has to bring for the parts at rest, with no barrier or resonance calculated, and a negative one means that the step gives out energy. Single points in PySCF, in a triple-zeta basis with diffuse functions (quadruple zeta for CCSD(T)), on ωB97X-D3(BJ) structures, with a shared spin–orbit shift and, unless the value is vertical, zero-point energy. A member may never have been made. Each ion has the lowest form that any start reached. Other isomers weren't searched for, and may lie lower. Thresholds of attachment aren't checked against measurements."], "members": [{"member": "e⁻ + TiCl4 → TiCl3 + Cl⁻", "note": "ωB97M-V is 0.41 eV from CCSD(T) for this value, so the main value is unsure. CCSD(T) is unsure, since its triples move it by 0.64 eV for this value.", "ωB97M-V": 0.03, "PBE0-D3(BJ)": 0.27, "r²SCAN-D4": 0.58, "B2GP-PLYP-D3(BJ)": 0.51, "CCSD(T)": 0.44}, {"member": "e⁻ + TiCl3(OMe) → TiCl2(OMe) + Cl⁻", "note": "ωB97M-V is 0.38 eV from CCSD(T) for this value, so the main value is unsure.", "ωB97M-V": 0.2, "PBE0-D3(BJ)": 0.43, "r²SCAN-D4": 0.72, "B2GP-PLYP-D3(BJ)": 0.63, "CCSD(T)": 0.58}, {"member": "e⁻ + TiCl2(OMe)2 → TiCl(OMe)2 + Cl⁻", "ωB97M-V": 0.38, "PBE0-D3(BJ)": 0.58, "r²SCAN-D4": 0.85, "B2GP-PLYP-D3(BJ)": 0.75, "CCSD(T)": 0.71}, {"member": "e⁻ + TiCl(OMe)3 → Ti(OMe)3 + Cl⁻", "ωB97M-V": 0.57, "PBE0-D3(BJ)": 0.73, "r²SCAN-D4": 0.99, "B2GP-PLYP-D3(BJ)": 0.9}], "agreement": {"margin": 0.05, "all methods": {"on_each_member's_sign": {"agree": 3, "disagree": 0, "too_close_to_tell": 1}, "on_each_pair's_order": {"agree": 6, "disagree": 0}}, "PBE0-D3(BJ) against ωB97M-V": {"on_each_member's_sign": {"agree": 3, "disagree": 0, "too_close_to_tell": 1}, "on_each_pair's_order": {"agree": 6, "disagree": 0}, "mean_difference": 0.207, "mean_absolute_difference_as_percent_of_the_mean_size": 70.3, "mean_absolute_difference_in_changes_between_members_as_percent_of_their_mean_size": 15.0}, "r²SCAN-D4 against ωB97M-V": {"on_each_member's_sign": {"agree": 3, "disagree": 0, "too_close_to_tell": 1}, "on_each_pair's_order": {"agree": 6, "disagree": 0}, "mean_difference": 0.49, "mean_absolute_difference_as_percent_of_the_mean_size": 166.1, "mean_absolute_difference_in_changes_between_members_as_percent_of_their_mean_size": 24.4}, "B2GP-PLYP-D3(BJ) against ωB97M-V": {"on_each_member's_sign": {"agree": 3, "disagree": 0, "too_close_to_tell": 1}, "on_each_pair's_order": {"agree": 6, "disagree": 0}, "mean_difference": 0.403, "mean_absolute_difference_as_percent_of_the_mean_size": 136.4, "mean_absolute_difference_in_changes_between_members_as_percent_of_their_mean_size": 28.3}, "CCSD(T) against ωB97M-V": {"on_each_member's_sign": {"agree": 2, "disagree": 0, "too_close_to_tell": 1}, "on_each_pair's_order": {"agree": 3, "disagree": 0}, "mean_difference": 0.373, "mean_absolute_difference_as_percent_of_the_mean_size": 183.6, "mean_absolute_difference_in_changes_between_members_as_percent_of_their_mean_size": 22.9}}}, {"quantity": "the threshold at 0 K of dissociative ionisation, in eV", "methods_and_checks": ["A threshold is the least energy that an electron has to bring for the parts at rest, with no barrier or resonance calculated, and a negative one means that the step gives out energy. Single points in PySCF, in a triple-zeta basis with diffuse functions (quadruple zeta for CCSD(T)), on ωB97X-D3(BJ) structures, with a shared spin–orbit shift and, unless the value is vertical, zero-point energy. A member may never have been made. Each ion has the lowest form that any start reached. Other isomers weren't searched for, and may lie lower. The check that follows covers only the members that are marked as within it. On 16 measured thresholds of dissociative ionisation (of halomethanes, three hydrides and three carbonyls), ωB97M-V is off by a mean of 0.25 eV (2.1%), which passes the limit of 3% that was set beforehand, as do its trends."], "members": [{"member": "e⁻ + TiCl4 → TiCl3⁺ + Cl + 2 e⁻", "ωB97M-V": 12.79, "PBE0-D3(BJ)": 12.77, "r²SCAN-D4": 12.82, "B2GP-PLYP-D3(BJ)": 12.77, "CCSD(T)": 12.82}, {"member": "e⁻ + TiCl2(OMe)2 → TiCl(OMe)2⁺ + Cl + 2 e⁻", "ωB97M-V": 11.49, "PBE0-D3(BJ)": 11.46, "r²SCAN-D4": 11.52, "B2GP-PLYP-D3(BJ)": 11.42, "CCSD(T)": 11.51}, {"member": "e⁻ + TiCl(OMe)3 → Ti(OMe)3⁺ + Cl + 2 e⁻", "ωB97M-V": 10.92, "PBE0-D3(BJ)": 10.88, "r²SCAN-D4": 10.96, "B2GP-PLYP-D3(BJ)": 10.84}], "agreement": {"margin": 0.05, "all methods": {"on_each_member's_sign": {"agree": 3, "disagree": 0}, "on_each_pair's_order": {"agree": 3, "disagree": 0}}, "PBE0-D3(BJ) against ωB97M-V": {"on_each_member's_sign": {"agree": 3, "disagree": 0}, "on_each_pair's_order": {"agree": 3, "disagree": 0}, "mean_difference": -0.03, "mean_absolute_difference_as_percent_of_the_mean_size": 0.3, "mean_absolute_difference_in_changes_between_members_as_percent_of_their_mean_size": 1.1}, "r²SCAN-D4 against ωB97M-V": {"on_each_member's_sign": {"agree": 3, "disagree": 0}, "on_each_pair's_order": {"agree": 3, "disagree": 0}, "mean_difference": 0.0333, "mean_absolute_difference_as_percent_of_the_mean_size": 0.3, "mean_absolute_difference_in_changes_between_members_as_percent_of_their_mean_size": 0.5}, "B2GP-PLYP-D3(BJ) against ωB97M-V": {"on_each_member's_sign": {"agree": 3, "disagree": 0}, "on_each_pair's_order": {"agree": 3, "disagree": 0}, "mean_difference": -0.0567, "mean_absolute_difference_as_percent_of_the_mean_size": 0.5, "mean_absolute_difference_in_changes_between_members_as_percent_of_their_mean_size": 3.2}, "CCSD(T) against ωB97M-V": {"on_each_member's_sign": {"agree": 2, "disagree": 0}, "on_each_pair's_order": {"agree": 1, "disagree": 0}, "mean_difference": 0.025, "mean_absolute_difference_as_percent_of_the_mean_size": 0.2, "mean_absolute_difference_in_changes_between_members_as_percent_of_their_mean_size": 0.8}}}, {"quantity": "the threshold at 0 K of dissociative attachment, with the electron on what remains, in eV", "methods_and_checks": ["A threshold is the least energy that an electron has to bring for the parts at rest, with no barrier or resonance calculated, and a negative one means that the step gives out energy. Single points in PySCF, in a triple-zeta basis with diffuse functions (quadruple zeta for CCSD(T)), on ωB97X-D3(BJ) structures, with a shared spin–orbit shift and, unless the value is vertical, zero-point energy. A member may never have been made. Each ion has the lowest form that any start reached. Other isomers weren't searched for, and may lie lower. Thresholds of attachment aren't checked against measurements."], "members": [{"member": "e⁻ + TiCl4 → TiCl3⁻ + Cl", "note": "ωB97M-V is 0.57 eV from CCSD(T) for this value, so the main value is unsure. CCSD(T) is unsure, since its triples move it by 1.02 eV for this value.", "ωB97M-V": 1.43, "PBE0-D3(BJ)": 1.76, "r²SCAN-D4": 2.32, "B2GP-PLYP-D3(BJ)": 2.01, "CCSD(T)": 2.0}, {"member": "e⁻ + TiCl2(OMe)2 → TiCl(OMe)2⁻ + Cl", "note": "The methods disagree on the spin of TiCl(OMe)2⁻: in CCSD(T) the singlet, at the neutral's structure, is 0.08 eV below the relaxed triplet that is given, in electronic energy. ωB97M-V is 0.45 eV from CCSD(T) for this value, so the main value is unsure. CCSD(T) is unsure, since its triples move it by 0.78 eV for this value. Its own record has more doubts.", "ωB97M-V": 3.35, "PBE0-D3(BJ)": 3.52, "r²SCAN-D4": 3.98, "B2GP-PLYP-D3(BJ)": 3.8, "CCSD(T)": 3.8}, {"member": "e⁻ + TiCl(OMe)3 → Ti(OMe)3⁻ + Cl", "ωB97M-V": 4.1, "PBE0-D3(BJ)": 4.35, "r²SCAN-D4": 4.61, "B2GP-PLYP-D3(BJ)": 4.45}], "agreement": {"margin": 0.05, "all methods": {"on_each_member's_sign": {"agree": 3, "disagree": 0}, "on_each_pair's_order": {"agree": 3, "disagree": 0}}, "PBE0-D3(BJ) against ωB97M-V": {"on_each_member's_sign": {"agree": 3, "disagree": 0}, "on_each_pair's_order": {"agree": 3, "disagree": 0}, "mean_difference": 0.25, "mean_absolute_difference_as_percent_of_the_mean_size": 8.4, "mean_absolute_difference_in_changes_between_members_as_percent_of_their_mean_size": 6.0}, "r²SCAN-D4 against ωB97M-V": {"on_each_member's_sign": {"agree": 3, "disagree": 0}, "on_each_pair's_order": {"agree": 3, "disagree": 0}, "mean_difference": 0.677, "mean_absolute_difference_as_percent_of_the_mean_size": 22.9, "mean_absolute_difference_in_changes_between_members_as_percent_of_their_mean_size": 14.2}, "B2GP-PLYP-D3(BJ) against ωB97M-V": {"on_each_member's_sign": {"agree": 3, "disagree": 0}, "on_each_pair's_order": {"agree": 3, "disagree": 0}, "mean_difference": 0.46, "mean_absolute_difference_as_percent_of_the_mean_size": 15.5, "mean_absolute_difference_in_changes_between_members_as_percent_of_their_mean_size": 8.6}, "CCSD(T) against ωB97M-V": {"on_each_member's_sign": {"agree": 2, "disagree": 0}, "on_each_pair's_order": {"agree": 1, "disagree": 0}, "mean_difference": 0.51, "mean_absolute_difference_as_percent_of_the_mean_size": 21.3, "mean_absolute_difference_in_changes_between_members_as_percent_of_their_mean_size": 6.3}}}]}